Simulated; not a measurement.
{"formula": "Al2CS", "space_group": "I-42d", "property": "point defect", "of": {"defect": "S vacancy"}, "method": {"name": "r²SCAN supercell at one k-point, searched from several starting structures in PBEsol, corrected for its size, and set against HSE06's band edges", "program": "VASP 6.6.1, with our DFT code for the band edges and the permittivity, and pydefect 0.10.1 for the correction", "known_error": "Seven anion vacancies' levels were 0.6 eV from measured ones on average; formation energies were 0.5 eV off for Schottky and Frenkel pairs, nearly all in halides, and a like calculation of neutral oxygen vacancies was 0.8 eV off."}, "notes": ["Charges from +2 to 0 were calculated, in a supercell of 64 atoms whose images lie 10.0 Å apart. There, at one mean-value k-point, away from Γ, VASP relaxed seven defect structures with PBEsol, and then, with r²SCAN, the best at each charge that the defect held. A relaxation stops, often at its first step in the second functional, once it is predicted to gain under 4 meV more in the first or 8 meV in the second, and that gain is counted. One that runs out of steps may have up to 50 meV left. The size correction (after Kumagai and Oba) uses a static permittivity of 8.9 to 10.4 by axis.", "Aligned by the mean electrostatic potential, HSE06's valence-band top lies 0.47 eV below r²SCAN's, and its conduction-band bottom 0.01 eV below r²SCAN's, whose gap is 2.07 eV with the supercell's settings. Unless it is said below, a deep level stays put while those edges move, so its depth changes by that edge's shift.", "The remaining notes are on the crystal's structure and ground state.", "The gap in r²SCAN is typically 20 to 30% too narrow, by our tests."], "caution": "Some of these results are doubtful; see the notes after them.", "values": {"host_band_gap_eV": 2.52, "stable_charges": [2, 1, 0], "further_charges_may_be_stable": true, "transition_levels": [{"charges": "+2/+1", "above_valence_band_eV": 1.41, "below_conduction_band_eV": 1.12}, {"charges": "+1/0", "above_valence_band_eV": 1.66, "below_conduction_band_eV": 0.86}], "formation_energy_with_fermi_level_at_valence_band_top_eV": {"+2": -0.83, "+1": 0.57, "0": 2.24}, "formation_energy_with_fermi_level_in_mid_gap_eV": 1.69, "growth_for_these_energies": {"favours_the_defect": "most", "chemical_potentials_from_elements_at_0_K_eV": {"S": -2.36}, "in_equilibrium_with": ["elemental Al", "solid Al₄C₃ from the Materials Project"]}, "opposite_growth": {"chemical_potentials_from_elements_at_0_K_eV": {"S": -1.92}, "in_equilibrium_with": ["elemental C", "solid Al₄CS₄ from our own calculations"], "adds_to_formation_energy_eV": 0.44}, "unpaired_electrons": {"+2": 0, "+1": 1, "0": 0}, "capture_of_a_carrier": {"charge_before": 1, "captures": "hole", "zero_phonon_line_eV": 1.41, "relaxation_energy_eV": 0.63, "mean_phonon_energy_meV": 42, "huang_rhys_factor": 15.1, "classical_barrier_to_nonradiative_capture_eV": 0.24, "emission_peak_if_radiative_eV": 0.78, "emission_width_at_300_K_eV": 0.47}}, "structure": {"cell": {"a": 5.015, "c": 9.68}, "sites": [["Al", "8d", 0.1762, 0.25, 0.125], ["C", "4a", 0, 0, 0], ["S", "4b", 0, 0, 0.5]], "relaxed_in": "r²SCAN", "starting_structure": "a calculated one from the Open Quantum Materials Database"}, "ground_state": {"method": "r²SCAN", "program": "our DFT code", "energy_above_hull_meV_per_atom": 0, "magnetic_order": "none"}, "notes_on_the_results": {"notes": ["At a charge of +2, its 4 nearest Al (at first 2.38 Å away) move about 0.3 Å outwards. At a charge of +1, with one unpaired electron and 58% of the atoms' spin on four Al and four C, its 4 nearest Al (at first 2.38 Å away) move about 0.1 Å outwards. At a charge of 0, its 4 nearest Al (at first 2.38 Å away) move about 0.1 Å inwards.", "At a charge of +1 the defect can capture a hole from the valence-band top, which frees 1.41 eV. The atoms then move, by 2.1 amu^½ Å in mass-weighted distance, and give 0.63 eV to phonons, so the emission peaks at 0.78 eV. Of that relaxation, 0.12 eV is the correction for the cell's size, mostly for the ions' polarisation beyond it. The motion and its forces are only those within the cell. By the forces that set off that motion, the phonons' mean energy is 42 meV, and so the Huang–Rhys factor is 15. That makes the band 0.38 eV wide at half its height in the cold, and 0.47 eV at 300 K. The two states' parabolas cross 0.24 eV up, which is the classical barrier to capture without light. Any error in HSE06's gap passes into these energies. Stiff modes rule the phonons' mean energy, so the Huang–Rhys factor is a lower bound. In our tests in GaN, this method's emission peaks were 0.15 to 0.9 eV too low.", "No run was made at a negative charge, since the search stops where PBEsol shows no level of the defect's own for more electrons, so such a state isn't ruled out.", "With the Fermi level less than 0.42 eV above the valence-band top its energy is below zero, so it would form until it had pushed the Fermi level back.", "HSE06 often makes so wide a gap too narrow, by a few tenths of an eV or, in the widest, by over 2 eV, so levels may lie further from one edge or both than is given, and one just inside the true gap may be missed. The edges' error also passes into the formation energies of charged states, and of those with a shallow or localised carrier."]}, "run_times": {"this_property": ["Our DFT code, r²SCAN single point (8 atoms, 75 k-points): 3 s on 4 vCPUs (AMD EPYC 9R45).", "Our DFT code, HSE06 single point with band energies (8 atoms, 75 k-points, bands at 2 k-points): 16 s on 16 vCPUs (Intel Xeon).", "Our DFT code, r²SCAN single point with band energies (8 atoms, 147 k-points, bands at 4 k-points): 3 s on 4 vCPUs (AMD EPYC 9R45).", "Our DFT code, r²SCAN DFPT Γ-point phonons, permittivity and Born charges with their ground state (8 atoms, 128 k-points, further k-points of its own for the field's response): 12 s on 16 vCPUs (Intel Xeon).", "pydefect, finite-size charge corrections, 8 runs: 2 to 4 s each on 4 vCPUs (Intel Xeon), summing to 19 s.", "Its runs, timed or not, include those on the perfect crystal, and any on an element, but not those behind its hull of competing phases."]}}